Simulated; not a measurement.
{"formula": "SiSe2", "space_group": "I-42d", "property": "point defect", "of": {"defect": "Se vacancy"}, "method": {"name": "HSE06 supercell at one k-point, with the atoms held where r²SCAN+rVV10 left them after a search in PBEsol, and corrected for its size", "program": "VASP 6.6.1, with our DFT code for the band gap and the permittivities, and pydefect 0.10.1 for the correction", "known_error": "Seven anion vacancies' levels were 0.5 eV from measured ones on average."}, "notes": ["Charges from +2 to −2 were calculated, in a supercell of 48 atoms whose images lie 11.6 Å apart. There, at one mean-value k-point, away from Γ, VASP relaxed 14 defect structures with PBEsol, and then, with r²SCAN+rVV10, the best at each charge that the defect held. A relaxation stops, often at its first step in the second functional, once it is predicted to gain under 4 meV more in the first or 8 meV in the second, and that gain is counted. One that runs out of steps may have up to 50 meV left. The size correction (after Kumagai and Oba) uses a static permittivity of 7.8 to 8.6 by axis.", "Only the nearest neighbours are listed, so longer bonds may be left out.", "The remaining notes are on the crystal's structure and ground state.", "The gap in r²SCAN+rVV10 is typically 20 to 30% too narrow, by our tests."], "caution": "Some of these results are doubtful; see the notes after them.", "structure": {"cell": {"a": 5.784, "c": 9.17}, "sites": [["Si", "4a", 0, 0, 0], ["Se", "8d", 0.2334, 0.25, 0.125]], "relaxed_in": "r²SCAN+rVV10", "starting_structure": "a calculated one from the Alexandria database"}, "values": {"host_band_gap_eV": 3.27, "stable_charges": [2, 0, -1, -2], "transition_levels": [{"charges": "+2/0", "above_valence_band_eV": 0.68, "below_conduction_band_eV": 2.6}, {"charges": "0/-1", "above_valence_band_eV": 2.51, "below_conduction_band_eV": 0.76}, {"charges": "-1/-2", "above_valence_band_eV": 2.68, "below_conduction_band_eV": 0.59}]}, "ground_state": {"method": "r²SCAN+rVV10", "program": "our DFT code", "energy_above_hull_meV_per_atom": 0, "magnetic_order": "none"}, "notes_on_the_results": {"notes": ["VASP then ran HSE06 on five of the defect's structures and on the perfect cell, with the atoms held. Those are the states that were stable in r²SCAN or might become so, and the hybrid hasn't tested any other charge. The valence-band top is the perfect cell's highest level, moved by r²SCAN's step from its k-point to the true top, and the gap of 3.3 eV is HSE06's by our DFT code.", "As the Fermi level rises through the gap, the defect's charge goes from +2 to 0, then −1, then −2. (+2/0) lies 0.68 eV above the valence-band top and 2.60 eV below the conduction-band bottom. It takes more than one electron at once (negative U), and there the charge +1 lies 0.73 eV higher. (0/−1) lies 2.51 eV above the valence-band top and 0.76 eV below the conduction-band bottom. (−1/−2) lies 2.68 eV above the valence-band top and 0.59 eV below the conduction-band bottom.", "Counting from the valence-band top, the study from r²SCAN+rVV10's energies, in the same gap, has (+2/0) at 0.56 eV; (0/−1) at 2.35 eV; (−1/−2) at 2.65 eV.", "At a charge of +2, one Si atom nearby moves 1.4 Å away from the site, and then has 4 Se at 2.25 to 2.59 Å, while one other Si atom moves 1.3 Å away from the site. At a charge of 0, its 2 nearest Si (at first 2.29 Å away) move about 0.35 Å inwards. At a charge of −1, with one unpaired electron and 73% of the atoms' spin on two Si and two Se, its 2 nearest Si (at first 2.29 Å away) move about 0.35 Å inwards. At a charge of −2, its 2 nearest Si (at first 2.29 Å away) move about 0.35 Å inwards.", "The charge −1 is stable by only 0.09 eV, which is within this method's error, so it may not be stable at all. HSE06 often makes so wide a gap too narrow, by a few tenths of an eV or, in the widest, by over 2 eV, so levels may lie further from one edge or both than is given, and one just inside the true gap may be missed.", "Another form of this crystal is 4 meV per atom lower, so this one may be unstable to a distortion that this supercell can't hold."]}, "run_times": {"this_property": ["Our DFT code, r²SCAN single point, 2 runs (6 atoms): 6 s (75 k-points) and 8 s (245 k-points) on 4 vCPUs (AMD EPYC).", "Our DFT code, r²SCAN single point with band energies, 3 runs (6 atoms, 75 k-points): from 7 s (bands at 17 k-points) to 12 s (bands at 60 k-points) on 4 vCPUs (AMD EPYC), summing to 27 s.", "Our DFT code, HSE06 single point with band energies (6 atoms, 75 k-points, bands at 4 k-points): 46 s on 16 vCPUs (Intel Xeon).", "Our DFT code, r²SCAN single point with band energies (6 atoms, 5×5×5 k-mesh, bands at 4 k-points): 12 s on 4 vCPUs (Intel Xeon).", "Our DFT code, r²SCAN DFPT Γ-point phonons, permittivity and Born charges with their ground state (6 atoms, 5×5×5 k-mesh, further k-points of its own for the field's response): 9 s on 16 vCPUs (AMD EPYC).", "pydefect, finite-size charge corrections, 18 runs: 2 to 4 s each on 4 vCPUs, summing to 50 s.", "Its runs, timed or not, include those on the perfect crystal, and the semilocal search for the defect's structures."]}}